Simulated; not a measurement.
{"formula": "Ba2Mg12Zn7", "space_group": "P-6", "property": "Bader charges", "method": {"name": "r²SCAN, with Bader's analysis of the density", "program": "our DFT code", "known_error": "In our tests on over 100 crystals, our DFT code's and VASP's mean charges of an element differed by 0.01 e in the median, and by about 0.3 e at most, in perchlorates, where our DFT code's match a calculation with all the electrons."}, "notes": ["Sites are numbered by element in the order of the structure's list, and are given only where an element's atoms differ by 0.05 e or more.", "A Bader charge is not an oxidation state: in a salt it's usually smaller, and in an alloy it also counts how the atoms share the space.", "Our own script averages the atoms' charges, and gives any maximum of the density on a bond between two like atoms of a non-metal or metalloid to those atoms.", "Electrons between the atoms, as in an electride, count as an atom's unless the density has a maximum there."], "structure": {"cell": {"a": 11.099, "c": 4.492}, "sites": [["Ba", "1a", 0, 0, 0], ["Ba", "1d", "1/3", "2/3", 0.5], ["Mg", "3j", 0.1033, 0.3818, 0], ["Mg", "3j", 0.3873, 0.2028, 0], ["Mg", "3k", 0.0408, 0.7544, 0.5], ["Mg", "3k", 0.5515, 0.1227, 0.5], ["Zn", "1e", "2/3", "1/3", 0], ["Zn", "3j", 0.0608, 0.6058, 0], ["Zn", "3k", 0.2583, 0.0363, 0.5]], "relaxed_in": "r²SCAN", "starting_structure": "a calculated one from the Alexandria database"}, "values": {"mean_charges_e": {"Ba": 1.12, "Mg": 1.29, "Zn": -2.54}, "charges_of_unlike_sites_e": {"Mg1": 1.26, "Mg2": 1.33, "Mg3": 1.24, "Mg4": 1.34, "Zn1": -2.5, "Zn2": -2.41, "Zn3": -2.67}, "mean_basin_volumes_Å3": {"Ba": 29.3, "Mg": 9.7, "Zn": 43.5}}, "ground_state": {"method": "r²SCAN", "program": "our DFT code", "energy_above_hull_meV_per_atom": 40, "magnetic_order": "none"}, "run_times": {"this_property": ["Our DFT code, r²SCAN single point with Bader charges (21 atoms, 275 k-points): 27 s on 16 vCPUs (AMD EPYC)."]}}